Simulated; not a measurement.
{"material": "amorphous SiO₂/largely crystalline HfO₂ with an oxide layer of 75% Sn and 25% Y", "family": "dipole layers between amorphous silica and largely crystalline hafnia", "design": {"dopant": "Sn", "codopant": "Y", "share": 25}, "added_cations_1e14_per_cm2": {"Sn": 5.44, "Y": 1.81}, "method": "Learned potentials made this structure. NEP89 quenched the two films, and PET-MAD relaxed them, and then, with every mass set to 25 u, melted the middle of the stack at 5000 K, held it at 3200 K for 4.5 ps, cooled it to 1400 K in 9 ps and then to 100 K, and relaxed it. r²SCAN at 500 eV (PAW, Γ point, dipole correction) then relaxed it for up to 12 steps, towards 0.12 eV/Å. Atoms tagged 0 stayed where the potentials put them, and those tagged 2 moved as one body. The undoped stacks' and crystalline oxides' values were calculated beforehand in the DFT code, with the same PAW files. A threshold shift is the vacuum step of a blank, which is the same stack with a layer of HfO₂, less this stack's.", "check_against_measurements": "This method missed its check: for six elements, differences between mean shifts were 0.32 V off, where 0.25 was allowed and predicting no change gives 0.44. That supports a large change's direction, and not its size. The other quantities are unchecked. No measured shift was compared for Sn. Measured with Y alone, in other stacks: −0.14 V for 0.1 nm of its oxide, and −0.22 V for 0.7 nm (Zheng et al., IEEE Transactions on Electron Devices, 2022).", "limits": "There is no silicon channel, gate metal or fixed charge, and the layer was put at the interface by hand. The potentials have no explicit long-range electrostatics. PET-MAD's energies favour large dipoles more than r²SCAN's do, so it probably exaggerates differences between layers. The slab's free faces can set its gap. The melt's height is fixed by an assumed volume for each oxide, which the added thickness mostly repeats.", "note": "This is one small glass. Its step scatters from glass to glass by 0.6 to 1.2 V, depending on the layer, so only the mean of many is a prediction. A state's shares are as the DFT code divides it among the atoms, and another division would give other shares.", "zero_of_the_shifts": "The blank only adds HfO₂ to HfO₂, which should shift nothing, yet its vacuum step lies 0.26 ± 0.05 V from that of the stack with no layer, for an unknown cause. So the zero of these shifts is unsure by about that much, and those from the blank were mostly more negative than the measured ones. This layer's mean shift is negative from the blank and positive from the stack with no layer, so the calculation doesn't show which way it moves a threshold.", "threshold_shift_of_all_cells_V": {"mean": -0.056, "standard_error": 0.067, "cells": 123, "mean_from_the_stack_with_no_layer": 0.187}, "r2SCAN": {"vacuum_step_hafnia_less_silica_eV": -1.392, "slab_gap_eV": 1.275, "highest_filled_state_shares": {"Si": 0.01, "O": 0.94, "Hf": 0.02, "Sn": 0.01, "Y": 0.02}, "lowest_empty_state_shares": {"Si": 0.0, "O": 0.52, "Hf": 0.03, "Sn": 0.45, "Y": 0.0}, "threshold_shift_V": -0.151, "largest_force_left_eV_per_angstrom": 2.008, "dopants": {"Sn": {"effective_coordination_number": 4.31, "oxygen_bond_angstrom": 1.992, "share_of_its_oxygens_on_Si": 0.12, "share_of_its_oxygens_on_Hf": 0.72}, "Y": {"effective_coordination_number": 5.24, "oxygen_bond_angstrom": 2.255, "share_of_its_oxygens_on_Si": 0.18, "share_of_its_oxygens_on_Hf": 0.64}}, "Si_O_Si_bridges": 46, "oxygens_on_one_Si": 4, "O_O_bonds": 0}, "structure_from_the_learned_potentials": {"cell_angstrom": [10.5, 10.5, 29.0], "elements": "Si O Si Si Si O O O O Si O O Si O O O O O Si O O Si O O Si Si O Si O Si O O O O Si O O Si O Si O O O Si Si O Si Si Si O Si O O O Si O O O O O O O O Si O O O O O Si O O Hf O Hf O O O O O O Hf O O O Hf Hf O Hf O O Hf Hf Hf O O Hf O Hf O O Hf Hf Hf O Hf O O O Hf O O Hf Hf Hf O O O O O O Hf O O Hf O O O O O O O O O O Hf O O Hf Hf O O O O Sn O Sn O O O Y Sn O Sn O O O O O Sn O O O Y O O Sn", "tags": "00001001110001000001110011011001110110111000011011000011100110111100100022121212221221212222211121112112212222112212212112211122222111111211111111111111111111111111111", "positions_angstrom": [[8.664, 9.329, 6.042], [10.185, 8.838, 5.981], [7.684, 6.596, 5.895], [7.259, 2.282, 8.321], [8.884, 8.579, 10.888], [2.057, 10.131, 5.963], [5.978, 1.662, 7.528], [2.691, 5.275, 10.709], [3.997, 6.977, 12.16], [2.818, 2.4, 8.882], [9.453, 3.037, 5.048], [3.985, 9.291, 7.438], [4.941, 5.082, 6.068], [10.116, 0.178, 8.902], [10.035, 4.465, 7.298], [1.264, 8.725, 8.027], [8.048, 9.364, 7.562], [1.68, 3.224, 8.095], [7.469, 8.053, 8.362], [3.432, 9.89, 12.088], [3.626, 7.42, 9.506], [1.834, 10.052, 11.872], [6.226, 5.941, 5.552], [8.746, 0.332, 5.432], [5.283, 4.388, 9.01], [3.916, 6.332, 10.708], [8.416, 2.32, 7.206], [9.181, 0.849, 10.072], [4.19, 3.201, 9.1], [5.539, 1.998, 5.982], [4.389, 0.881, 5.711], [6.071, 8.749, 20.288], [10.21, 8.259, 9.99], [7.782, 1.398, 9.536], [3.386, 0.126, 6.753], [2.221, 2.092, 10.338], [0.385, 4.943, 9.72], [2.026, 5.938, 5.916], [8.822, 10.178, 11.124], [4.984, 10.189, 11.384], [6.766, 3.728, 8.883], [6.88, 1.986, 5.059], [7.811, 8.13, 5.294], [4.512, 8.522, 8.74], [0.859, 4.606, 8.212], [10.037, 2.027, 10.748], [1.011, 2.205, 11.4], [1.22, 8.806, 6.406], [1.162, 5.076, 11.151], [5.2, 5.424, 10.252], [9.922, 4.499, 5.669], [8.8, 5.603, 5.273], [1.813, 5.718, 7.517], [5.887, 7.891, 8.221], [0.073, 7.573, 12.829], [1.014, 3.696, 12.012], [7.408, 1.49, 16.335], [4.932, 5.23, 7.672], [3.539, 5.602, 5.45], [1.701, 9.954, 10.266], [1.288, 0.977, 12.426], [0.9, 5.006, 5.152], [4.886, 9.694, 9.846], [0.575, 9.41, 9.27], [7.688, 8.062, 9.95], [6.036, 1.686, 20.309], [4.967, 3.49, 5.758], [1.839, 7.519, 5.663], [9.062, 7.817, 12.272], [8.409, 1.913, 5.635], [7.998, 6.759, 7.51], [3.024, 1.074, 7.996], [6.225, 5.21, 22.426], [7.336, 3.46, 22.135], [4.746, 10.383, 19.798], [10.058, 10.457, 21.938], [0.173, 0.662, 15.612], [7.667, 1.711, 23.949], [5.491, 1.115, 11.802], [4.858, 1.707, 23.901], [10.057, 3.453, 21.934], [3.56, 10.457, 23.524], [3.044, 4.466, 16.536], [2.088, 10.456, 22.132], [7.338, 10.462, 22.136], [1.654, 5.262, 18.086], [0.973, 1.707, 22.415], [0.718, 5.255, 20.237], [0.975, 8.707, 22.417], [2.416, 8.708, 23.947], [2.416, 1.71, 23.94], [8.813, 3.457, 23.522], [0.975, 5.206, 22.416], [9.673, 3.57, 19.846], [8.712, 1.729, 19.933], [8.736, 0.115, 18.071], [6.226, 8.711, 22.424], [2.953, 9.582, 14.748], [9.536, 6.829, 19.93], [5.65, 5.07, 20.207], [4.809, 10.46, 21.941], [4.732, 3.305, 19.856], [7.427, 8.809, 18.333], [8.812, 10.459, 23.524], [7.669, 5.208, 23.952], [10.06, 7.211, 16.266], [10.11, 1.708, 23.894], [4.859, 5.209, 23.9], [2.087, 6.957, 22.134], [6.222, 1.71, 22.425], [2.934, 6.89, 18.334], [5.751, 4.912, 16.491], [3.561, 6.956, 23.526], [3.558, 3.457, 23.524], [9.946, 0.066, 19.76], [10.056, 6.956, 21.934], [4.859, 8.707, 23.897], [0.675, 8.692, 20.255], [2.416, 5.207, 23.946], [0.634, 6.255, 12.076], [3.001, 3.941, 19.086], [8.815, 6.958, 23.525], [7.669, 8.714, 23.951], [0.693, 1.805, 20.341], [4.384, 8.336, 16.432], [4.921, 2.262, 14.751], [4.808, 6.958, 21.941], [10.111, 5.205, 23.89], [4.808, 3.457, 21.942], [2.088, 3.459, 22.129], [10.111, 8.702, 23.893], [6.106, 10.419, 18.293], [8.74, 8.809, 19.87], [5.684, 7.738, 17.756], [8.155, 0.121, 14.026], [7.289, 1.68, 18.35], [8.637, 5.147, 20.39], [7.337, 6.961, 22.141], [1.948, 2.095, 18.675], [1.91, 10.499, 16.15], [1.078, 0.194, 18.434], [0.121, 6.751, 18.262], [8.521, 8.68, 16.518], [3.435, 8.88, 20.04], [4.578, 3.232, 16.343], [1.076, 8.813, 12.514], [8.813, 0.136, 15.842], [5.454, 2.709, 18.058], [8.123, 3.601, 18.305], [3.49, 1.497, 19.835], [6.154, 0.672, 13.965], [2.418, 5.33, 14.732], [3.422, 9.67, 17.567], [7.447, 5.209, 17.353], [3.747, 7.025, 15.004], [1.076, 8.696, 16.827], [5.482, 9.215, 15.09], [0.062, 7.436, 14.385], [0.496, 3.503, 18.239], [4.196, 8.404, 13.546], [5.723, 9.182, 12.452], [2.772, 1.747, 16.859], [1.079, 5.811, 16.206], [4.758, 7.019, 19.688], [8.747, 5.771, 16.056], [7.882, 6.777, 18.559], [1.928, 8.662, 18.685]]}, "structure_after_r2SCAN": {"cell_angstrom": [10.5, 10.5, 29.0], "elements": "Si O Si Si Si O O O O Si O O Si O O O O O Si O O Si O O Si Si O Si O Si O O O O Si O O Si O Si O O O Si Si O Si Si Si O Si O O O Si O O O O O O O O Si O O O O O Si O O Hf O Hf O O O O O O Hf O O O Hf Hf O Hf O O Hf Hf Hf O O Hf O Hf O O Hf Hf Hf O Hf O O O Hf O O Hf Hf Hf O O O O O O Hf O O Hf O O O O O O O O O O Hf O O Hf Hf O O O O Sn O Sn O O O Y Sn O Sn O O O O O Sn O O O Y O O Sn", "tags": "00001001110001000001110011011001110110111000011011000011100110111100100022121212221221212222211121112112212222112212212112211122222111111211111111111111111111111111111", "positions_angstrom": [[8.664, 9.329, 6.042], [10.185, 8.838, 5.981], [7.684, 6.596, 5.895], [7.259, 2.282, 8.321], [8.932, 8.477, 10.929], [2.057, 10.131, 5.963], [5.978, 1.662, 7.528], [2.747, 5.228, 10.734], [4.091, 6.788, 12.277], [2.815, 2.395, 8.877], [9.453, 3.037, 5.048], [3.985, 9.291, 7.438], [4.941, 5.082, 6.068], [10.164, 0.125, 9.01], [10.035, 4.465, 7.298], [1.264, 8.725, 8.027], [8.048, 9.364, 7.562], [1.68, 3.224, 8.095], [7.469, 8.053, 8.362], [3.576, 9.809, 12.144], [3.688, 7.429, 9.615], [1.947, 9.953, 11.948], [6.226, 5.941, 5.552], [8.746, 0.332, 5.432], [5.289, 4.372, 8.995], [3.976, 6.268, 10.747], [8.416, 2.32, 7.206], [9.172, 0.782, 10.129], [4.191, 3.19, 9.114], [5.539, 1.998, 5.982], [4.389, 0.881, 5.711], [6.762, 7.828, 20.444], [10.286, 8.218, 10.068], [7.825, 1.394, 9.53], [3.386, 0.126, 6.753], [2.21, 2.038, 10.32], [0.421, 4.915, 9.745], [2.026, 5.938, 5.916], [8.739, 10.089, 11.158], [5.077, 10.148, 11.33], [6.773, 3.72, 8.884], [6.88, 1.986, 5.059], [7.811, 8.13, 5.294], [4.512, 8.522, 8.74], [0.859, 4.606, 8.212], [10.038, 1.903, 10.899], [1.056, 2.126, 11.438], [1.22, 8.806, 6.406], [1.214, 5.012, 11.168], [5.252, 5.387, 10.258], [9.922, 4.499, 5.669], [8.8, 5.603, 5.273], [1.813, 5.718, 7.517], [5.887, 7.891, 8.221], [0.161, 7.472, 12.919], [1.072, 3.631, 12.032], [8.01, 0.68, 16.603], [4.932, 5.23, 7.672], [3.539, 5.602, 5.45], [1.796, 9.838, 10.343], [1.426, 0.907, 12.457], [0.9, 5.006, 5.152], [4.887, 9.73, 9.798], [0.642, 9.363, 9.332], [7.763, 7.968, 9.946], [6.732, 0.753, 20.476], [4.967, 3.49, 5.758], [1.839, 7.519, 5.663], [9.155, 7.722, 12.326], [8.409, 1.913, 5.635], [7.998, 6.759, 7.51], [3.024, 1.074, 7.996], [6.96, 4.268, 22.624], [8.072, 2.518, 22.334], [5.442, 9.493, 20.048], [10.793, 9.516, 22.136], [0.623, -0.155, 15.965], [8.403, 0.769, 24.148], [5.751, 0.994, 11.756], [5.594, 0.766, 24.1], [10.792, 2.511, 22.132], [4.296, 9.516, 23.723], [3.653, 3.446, 16.557], [2.824, 9.515, 22.331], [8.074, 9.521, 22.334], [2.161, 4.324, 18.448], [1.709, 0.766, 22.613], [1.438, 4.361, 20.423], [1.71, 7.766, 22.616], [3.152, 7.767, 24.146], [3.151, 0.768, 24.139], [9.548, 2.516, 23.721], [1.71, 4.264, 22.614], [10.311, 2.584, 20.078], [9.391, 0.783, 20.177], [9.322, -0.854, 18.362], [6.961, 7.77, 22.622], [3.138, 8.966, 14.673], [10.214, 5.917, 20.144], [6.322, 4.149, 20.316], [5.544, 9.519, 22.14], [5.385, 2.395, 20.052], [8.07, 7.904, 18.666], [9.548, 9.518, 23.723], [8.405, 4.267, 24.15], [10.518, 6.473, 16.33], [10.846, 0.767, 24.092], [5.595, 4.267, 24.099], [2.822, 6.016, 22.332], [6.958, 0.769, 22.623], [3.53, 5.879, 18.469], [6.328, 3.983, 16.758], [4.297, 6.015, 23.724], [4.294, 2.516, 23.723], [10.644, -0.89, 19.977], [10.791, 6.015, 22.132], [5.594, 7.766, 24.096], [1.404, 7.727, 20.388], [3.151, 4.266, 24.145], [0.745, 6.204, 12.104], [3.66, 3.024, 19.226], [9.55, 6.016, 23.724], [8.404, 7.772, 24.15], [1.384, 0.859, 20.524], [5.514, 7.918, 16.506], [5.618, 1.498, 14.819], [5.543, 6.016, 22.139], [10.846, 4.264, 24.089], [5.543, 2.516, 22.14], [2.823, 2.518, 22.328], [10.846, 7.761, 24.092], [6.642, 9.451, 18.363], [9.441, 7.872, 20.158], [6.39, 6.815, 17.872], [8.752, -0.594, 14.11], [7.945, 0.76, 18.605], [9.365, 4.214, 20.61], [8.072, 6.02, 22.339], [2.638, 1.159, 18.893], [2.382, 9.67, 16.333], [1.788, -0.744, 18.608], [0.676, 5.756, 18.368], [8.947, 7.85, 16.676], [4.148, 8.004, 19.988], [5.295, 2.206, 16.507], [1.131, 8.764, 12.65], [9.254, -0.696, 15.952], [6.073, 1.742, 18.268], [8.753, 2.684, 18.537], [4.168, 0.572, 20.042], [6.879, 0.215, 13.628], [3.504, 5.178, 15.63], [3.964, 8.604, 17.414], [8.056, 4.307, 17.601], [4.69, 6.561, 15.161], [1.542, 7.812, 16.988], [5.992, 8.912, 14.862], [0.19, 7.107, 14.478], [1.133, 2.545, 18.44], [4.519, 8.29, 13.5], [5.899, 9.029, 12.25], [3.464, 0.824, 17.055], [1.69, 5.134, 16.172], [5.416, 6.093, 19.824], [9.321, 4.916, 16.273], [8.521, 5.871, 18.819], [2.582, 7.704, 18.743]]}, "run_times": ["melt and quench of 2 cells with the learned potential PET-MAD, 64 runs (167 atoms): 2,192 to 5,399 s each on 4 vCPUs (AMD EPYC, Intel Xeon).", "r²SCAN relaxation, 127 runs (167 atoms): 117 to 1,279 s each on 16 vCPUs (AMD EPYC, Intel Xeon).", "HSE06 single point, 4 runs (167 atoms): 496 to 995 s each on 16 vCPUs (AMD EPYC, Intel Xeon)."]}